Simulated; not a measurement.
{"formula": "PbAl2Si2O8", "space_group": "C2/c", "property": "spin–orbit splittings at the band edges", "method": {"name": "r²SCAN with spin–orbit coupling", "program": "dft", "known_error": "In our tests on 11 semiconductors with no atom heavier than tellurium, r²SCAN's split-off energies were typically 5% under the measured ones (in Carrier and Wei, arXiv:cond-mat/0403409), while its gaps are usually too narrow, and its spin splittings have had only one test against measurement (Sakano et al., arXiv:1205.3005)."}, "notes": ["The bands, and so the gap, were made self-consistent with spin–orbit coupling, with no atom moved.", "The crystal has an inversion, which with time reversal keeps every level twofold, so no band's spins are split.", "Coordinates of k are in the reciprocal axes of the conventional cell.", "The remaining notes are on the crystal's structure and ground state.", "The gap in r²SCAN is typically 20 to 30% too narrow, by our tests.", "With spin–orbit coupling a gap in r²SCAN is usually too narrow, so it needn't be nearer the real one than the gap without."], "caution": "The crystal's structure or ground state is in some doubt; see the notes after the results.", "values": {"r²SCAN_gap_without_the_coupling_eV": 4.95, "r²SCAN_gap_with_the_coupling_eV": 4.4, "valence_top_at": "near k = (0.33, 0, 0.04)", "conduction_bottom_at": "zone-boundary point k = (0, 1, 0)", "valence_spin_splitting_meV": 0, "valence_spin_splitting_coefficient_α_eV_Å": 0, "conduction_spin_splitting_meV": 0, "conduction_spin_splitting_coefficient_α_eV_Å": 0}, "structure": {"cell": {"a": 13.255, "b": 13.115, "c": 8.39, "beta": 100.33}, "sites": [["Pb", "8f", 0.1738, 0.2421, 0.1927], ["Al", "8f", 0.077, 0.3696, 0.5223], ["Al", "8f", 0.1328, 0.0709, 0.8863], ["Si", "8f", 0.0737, 0.1365, 0.5096], ["Si", "8f", 0.1403, 0.4244, 0.9001], ["O", "8f", 0.051, 0.1308, 1.0037], ["O", "8f", 0.0567, 0.3709, 0.9946], ["O", "8f", 0.1009, 0.2491, 0.4446], ["O", "8f", 0.1154, 0.0596, 0.3861], ["O", "8f", 0.1263, 0.4541, 0.3972], ["O", "8f", 0.1278, 0.121, 0.6951], ["O", "8f", 0.1393, 0.3775, 0.7222], ["O", "8f", 0.2498, 0.3842, 0.0048]], "relaxed_in": "r²SCAN", "starting_structure": "a calculated one from the Materials Project"}, "ground_state": {"method": "r²SCAN", "program": "dft", "energy_above_hull_meV_per_atom": 0, "magnetic_order": "none"}, "notes_on_the_results": {"notes": ["Without the coupling, neither edge is a threefold level that lies clear of the other bands, so no split-off energy is given.", "The remaining notes are on the crystal's structure and ground state.", "The ground state's band edges weren't searched for again with spin–orbit coupling, so its gap with that may be too wide."]}, "run_times": {"this_property": ["r²SCAN+SOC single point with band energies (52 atoms, 18 k-points, with a search for the band edges over many further k-points): 39 s on 16 vCPUs (AMD EPYC)."]}}